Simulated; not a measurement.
{"formula": "Sr3Mg2Zn9", "space_group": "Immm", "property": "electric field gradients and quadrupole couplings", "method": {"name": "r²SCAN", "program": "dft", "known_error": "In our tests on 74 crystals, 83 quadrupole couplings of various elements lay typically 10% from the measured ones, and within 25% four times in five, though small ones can be far off."}, "notes": ["The gradients are for atoms at rest. Vzz is the tensor's principal value of largest size. A coupling is the size of eQVzz/h, for the isotope's tabulated quadrupole moment Q (Stone, IAEA, INDC(NDS)-0833, 2021). A site's number counts its element's sites in the structure's order."], "caution": "Some of these results are doubtful; see the notes after them.", "values": {"sites": {"Sr1": {"Vzz_1e21_V_per_m2": -3.08, "asymmetry": 0.64, "isotope": "87Sr", "quadrupole_coupling_size_MHz": 22.7, "highest_NQR_line_MHz": 3.66}, "Sr2": {"Vzz_1e21_V_per_m2": -2.56, "asymmetry": 0.75, "isotope": "87Sr", "quadrupole_coupling_size_MHz": 18.9, "highest_NQR_line_MHz": 3.0}, "Mg": {"Vzz_1e21_V_per_m2": 0.61, "asymmetry": 0.49, "isotope": "25Mg", "quadrupole_coupling_size_MHz": 2.92, "highest_NQR_line_MHz": 0.839}, "Zn1": {"Vzz_1e21_V_per_m2": -1.95, "asymmetry": 0.7, "Vzz_axis": "along c", "isotope": "67Zn", "quadrupole_coupling_size_MHz": 5.75, "highest_NQR_line_MHz": 1.6}, "Zn2": {"Vzz_1e21_V_per_m2": 4.84, "asymmetry": 0.57, "Vzz_axis": "at 73° to its shortest bond (to Zn)", "isotope": "67Zn", "quadrupole_coupling_size_MHz": 14.3, "highest_NQR_line_MHz": 4.06}, "Zn3": {"Vzz_1e21_V_per_m2": 3.6, "asymmetry": 0.83, "Vzz_axis": "at 85° to its shortest bond (to Zn)", "isotope": "67Zn", "quadrupole_coupling_size_MHz": 10.6, "highest_NQR_line_MHz": 2.88}}}, "structure": {"cell": {"a": 4.598, "b": 9.108, "c": 13.998}, "sites": [["Sr", "2a", 0, 0, 0], ["Sr", "4i", 0, 0, 0.2903], ["Mg", "4h", 0, 0.183, 0.5], ["Zn", "2d", 0.5, 0, 0.5], ["Zn", "8l", 0, 0.2876, 0.135], ["Zn", "8l", 0, 0.3528, 0.3335]], "relaxed_in": "r²SCAN", "starting_structure": "a calculated one from the Alexandria database"}, "ground_state": {"method": "r²SCAN", "program": "dft", "energy_above_hull_meV_per_atom": 8, "magnetic_order": "none"}, "notes_on_the_results": {"notes": ["At Zn1, a coarser mesh of k-points changes the gradient by 5%.", "At Sr1, Sr2 and Mg, a coarser mesh of k-points may change the gradient by up to a quarter, or by 0.04 × 10²¹ V/m² where it is small.", "Where the asymmetry is near 1, Vzz's sign and axis say little."]}, "run_times": {"this_property": ["r²SCAN single point with electric field gradients, 2 runs (14 atoms): 13 s (324 k-points) and 23 s (675 k-points) on 16 vCPUs (AMD EPYC)."]}}